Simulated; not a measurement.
{"material": "amorphous Ta₆₉Lu₃₁ oxide", "family": "amorphous high-κ oxides", "design": {"base": "Ta", "second": "Lu", "second_percent": 31, "third": null, "third_percent": 0, "fourth": null, "fourth_percent": 0, "nitrogen": 0}, "nominal_atomic_percent": {"Lu": 9.72, "O": 68.65, "Ta": 21.63}, "method": "One cell of this glass, which learned potentials quenched from the melt and DFT then relaxed. One cell's values scatter about the glass's. Springs kept the hot anions from pairing. So fast a quench leaves more disorder than a real glass has, and the composition may really crystallise or unmix. VASP then calculated the cells in r²SCAN+rVV10 at one k-point, without spin. A cell counts as relaxed if no force is over 0.15 eV/Å. A learned potential proposes how the ions follow a strain or a field, and directions in which it slides are pinned. That can leave one cell's modulus a fifth too high. The moduli are Voigt's averages, an upper bound. Neighbours are counted within 1.32 times the cation's usual distance to its three nearest anions, and their means are over the cations. The mean bond length averages each kind of bond's median. The formation energy is from the elements' crystals and molecules, whose runs had their own cutoff and k-meshes, with no correction. The electrons' responses are plain r²SCAN's. The spectrum is of independent electrons on a finer mesh, with the empty bands raised by HSE06's shift. Tauc's line is fitted where α is 30,000 to 200,000 per cm, and no gap is given where it ends well below the cells' lowest transitions. The index is at 633 nm, from ε∞ in a finite field, with that spectrum's dispersion.", "check_against_measurements": {"summary": "Against measurements on dense films and bulk glasses of oxides and oxynitrides, this method's mean error, and its root-mean-square error in a change, were: density 1% low and 5% (45 cases); Young's modulus 18% low and 21% (29 cases); index 1% high and 3% (34 cases); dielectric constant κ 3% low and 37% (76 cases); Tauc gap 13% low and 23% (31 cases, and 1 with no value). Over amorphous materials of all sorts, they were 1% high and 2% for 50 bond lengths, and 1% high and 13% for 53 coordination numbers. No formation energy or thermal conductivity was compared.", "properties": {"density": {"bar": "met", "least_change_taken_as_resolved": "12%"}, "Young's modulus": {"bar": "missed, with an error in a change of 21% (23% among films), against a bar of 11% and 64% for predicting no change", "least_change_taken_as_resolved": "26%"}, "refractive index": {"bar": "missed, with an error in a change of 4.1% among films, against a bar of 3.5% and 19% for predicting no change", "least_change_taken_as_resolved": "7%"}, "dielectric constant κ": {"bar": "missed, with an error in a change of 37% (45% among films), against a bar of 15% and 90% for predicting no change", "least_change_taken_as_resolved": "57%"}, "Tauc gap": {"bar": "missed, with an error in a change of 23%, against a bar of 9% and 39% for predicting no change", "least_change_taken_as_resolved": "26%"}, "mean bond length": {"bar": "missed, with an error in a change of 2.7% among films, against a bar of 2% and 22% for predicting no change", "least_change_taken_as_resolved": "4%"}, "mean coordination number": {"bar": "missed, with an error in a change of 13% (15% among films), against a bar of 10% and 69% for predicting no change", "least_change_taken_as_resolved": "17%"}}}, "atoms_in_the_cell": {"Lu": 10, "O": 70, "Ta": 22}, "density_g_per_cm3": 8.163, "youngs_modulus_gpa": 97.77, "mean_coordination": 6.031, "mean_bond_length_angstrom": 2.07, "formation_energy_ev_per_atom": -3.24, "static_dielectric_constant": 18.869, "refractive_index": 2.066, "tauc_gap_ev": 4.736, "bulk_modulus_gpa": 85.483, "shear_modulus_gpa": 37.335, "electronic_dielectric_constant": 4.11, "hse06_gap_between_levels_at_gamma_ev": 4.495, "failures": [], "structure_from_the_learned_potential": {"cubic_cell_side_angstrom": 11.255, "positions_angstrom": {"Lu": [[3.369, 3.22, 9.568], [7.438, 1.836, 3.788], [7.097, 5.685, 2.789], [2.434, 10.931, 7.814], [7.54, 0.194, 6.798], [0.03, 0.365, 2.68], [7.076, 9.437, 3.79], [10.322, 0.001, 9.26], [11.013, 4.149, 2.916], [0.261, 8.964, 0.069]], "O": [[5.73, 6.53, 0.71], [6.411, 0.23, 10.89], [6.012, 7.648, 3.091], [3.876, 9.273, 7.946], [3.683, 4.95, 0.049], [8.375, 2.202, 5.979], [4.993, 9.214, 0.637], [8.122, 7.326, 1.432], [11.163, 8.126, 5.84], [7.881, 4.051, 4.099], [1.37, 4.1, 9.496], [1.282, 10.433, 9.756], [8.193, 2.016, 11.045], [10.367, 4.553, 10.215], [1.539, 4.935, 5.388], [8.76, 8.101, 3.928], [10.731, 9.171, 2.134], [3.067, 1.087, 9.331], [9.285, 9.935, 7.107], [0.244, 2.539, 4.426], [5.504, 8.891, 5.225], [3.223, 2.916, 4.913], [3.652, 0.429, 0.65], [6.96, 4.86, 6.599], [8.549, 7.08, 7.706], [9.232, 4.6, 7.747], [9.921, 3.756, 1.072], [0.934, 4.909, 1.175], [8.317, 6.018, 10.035], [2.393, 1.677, 6.777], [0.199, 3.235, 7.195], [6.033, 6.956, 8.041], [0.173, 6.622, 3.563], [1.78, 10.112, 5.834], [7.333, 11.246, 4.747], [0.35, 6.138, 7.503], [4.167, 0.163, 5.903], [9.068, 1.026, 2.456], [2.239, 2.56, 0.096], [0.235, 0.033, 7.47], [7.366, 3.467, 8.892], [4.758, 10.636, 3.114], [7.239, 9.898, 1.608], [1.856, 7.446, 0.347], [5.364, 2.811, 10.587], [5.832, 5.181, 9.665], [7.287, 8.582, 10.115], [2.05, 0.356, 3.568], [10.415, 7.007, 0.61], [5.57, 2.576, 4.874], [6.468, 1.108, 2.022], [10.041, 5.107, 5.266], [2.837, 4.345, 2.756], [3.439, 6.786, 2.598], [4.13, 3.465, 7.572], [7.462, 4.676, 0.833], [5.504, 3.866, 2.128], [6.791, 9.494, 7.536], [0.378, 2.308, 1.778], [9.336, 5.578, 2.513], [9.99, 9.043, 9.48], [8.309, 0.7, 8.77], [10.533, 10.897, 4.6], [9.614, 10.83, 0.105], [4.057, 7.089, 6.026], [5.88, 1.382, 7.705], [0.138, 1.603, 10.314], [1.125, 10.82, 0.988], [5.111, 5.489, 4.245], [3.027, 8.744, 4.023]], "Ta": [[11.101, 4.615, 8.404], [3.246, 10.583, 4.416], [9.928, 7.563, 2.597], [11.098, 10.053, 6.07], [4.41, 7.445, 4.175], [8.416, 8.709, 8.46], [9.246, 5.48, 0.372], [1.434, 2.982, 5.727], [7.319, 5.493, 8.463], [8.186, 0.462, 0.88], [5.637, 4.573, 0.15], [0.362, 3.234, 0.082], [2.533, 5.97, 1.194], [5.24, 11.026, 1.255], [6.929, 1.826, 9.583], [0.199, 6.296, 5.493], [8.464, 4.035, 5.923], [6.605, 8.201, 0.543], [1.973, 0.642, 10.927], [4.358, 3.911, 3.637], [5.163, 8.319, 7.096], [4.488, 2.07, 6.429]]}}, "structure_relaxed_by_dft": {"cubic_cell_side_angstrom": 11.169, "positions_angstrom": {"Lu": [[3.526, 3.385, 9.473], [7.424, 1.893, 3.77], [7.382, 5.842, 3.208], [2.349, 10.832, 7.764], [7.4, 0.102, 6.726], [11.157, 0.367, 2.544], [7.228, 9.329, 3.798], [10.236, 0.124, 9.227], [0.12, 4.11, 2.91], [0.319, 8.972, 11.159]], "O": [[5.663, 6.498, 0.47], [6.405, 0.188, 10.828], [6.031, 7.72, 2.873], [3.731, 9.144, 7.865], [3.732, 4.92, 0.038], [8.335, 2.097, 6.045], [4.954, 9.201, 0.687], [8.115, 7.145, 1.437], [11.008, 8.085, 5.792], [7.984, 3.992, 4.196], [1.394, 4.151, 9.424], [1.247, 10.434, 9.638], [8.192, 2.001, 10.831], [10.277, 4.711, 10.163], [1.521, 4.813, 5.316], [8.701, 7.728, 3.878], [10.716, 9.139, 2.144], [3.114, 1.119, 9.235], [9.086, 9.713, 6.9], [0.151, 2.472, 4.417], [5.633, 8.662, 5.169], [3.128, 2.786, 4.729], [3.678, 0.573, 0.672], [6.954, 4.872, 6.505], [8.346, 6.909, 8.168], [9.162, 4.58, 7.809], [9.885, 3.67, 1.072], [0.968, 4.959, 1.032], [7.684, 5.327, 10.313], [2.375, 1.609, 6.699], [0.165, 3.241, 7.167], [5.793, 6.809, 7.994], [0.365, 6.62, 3.525], [1.68, 10.038, 5.762], [7.217, 0.019, 4.664], [0.484, 6.165, 7.465], [4.14, 0.106, 5.833], [9.023, 1.144, 2.422], [2.297, 2.66, 0.036], [0.095, 0.099, 7.349], [7.197, 3.304, 8.608], [4.669, 10.631, 3.132], [7.28, 9.877, 1.668], [1.9, 7.45, 0.202], [5.459, 2.73, 10.551], [5.405, 4.893, 9.414], [7.294, 8.542, 10.202], [1.941, 0.399, 3.525], [10.324, 6.944, 0.593], [5.495, 2.645, 4.761], [6.464, 1.188, 1.981], [9.961, 5.21, 5.355], [2.614, 4.51, 2.835], [3.573, 6.817, 2.418], [4.007, 3.482, 7.35], [7.36, 4.619, 1.399], [5.102, 3.677, 1.898], [6.637, 9.334, 7.56], [0.529, 2.321, 1.708], [9.512, 5.472, 2.561], [9.939, 9.081, 9.376], [8.154, 0.456, 8.719], [10.309, 10.764, 4.452], [9.665, 10.804, 0.205], [3.939, 7.021, 5.862], [5.75, 1.311, 7.63], [0.187, 1.691, 10.182], [1.223, 10.76, 0.926], [5.178, 5.472, 4.053], [3.012, 8.678, 3.937]], "Ta": [[11.042, 4.676, 8.362], [3.111, 10.517, 4.383], [10.031, 7.46, 2.523], [10.867, 10.002, 5.98], [4.43, 7.42, 4.044], [8.282, 8.683, 8.527], [9.103, 5.346, 0.527], [1.386, 2.903, 5.696], [7.017, 5.307, 8.431], [8.148, 0.512, 0.863], [5.796, 4.578, 0.179], [0.412, 3.329, 0.016], [2.589, 5.989, 1.082], [5.203, 11.004, 1.323], [6.789, 1.708, 9.481], [0.273, 6.293, 5.47], [8.507, 3.937, 6.035], [6.53, 8.14, 0.705], [2.034, 0.763, 10.815], [4.245, 3.912, 3.513], [5.032, 8.19, 7.027], [4.427, 2.039, 6.294]]}}, "run_times": ["melt and quench on the learned potential PET-MAD-S 1.6 (with VASP's single points, to correct its pressure), 6 runs (102 atoms): 5,864 to 8,904 s each on 4 vCPUs (AMD EPYC, Intel Xeon).", "r²SCAN+rVV10 relaxation in VASP, 6 runs (102 atoms): 3,746 to 5,609 s each on 16 vCPUs (AMD EPYC).", "r²SCAN response to a field in VASP, 4 runs (102 atoms): 2,266 to 7,166 s each on 16 vCPUs (AMD EPYC, Intel Xeon).", "r²SCAN+rVV10 force constants in VASP, 4 runs (102 atoms): 1,150 to 1,362 s each on 16 vCPUs (AMD EPYC).", "r²SCAN+rVV10 elastic constants in VASP, 6 runs (102 atoms): 1,557 to 2,297 s each on 16 vCPUs (AMD EPYC, Intel Xeon).", "HSE06 levels in VASP, 4 runs (102 atoms): 448 to 818 s each on 16 vCPUs (AMD EPYC).", "r²SCAN optical spectrum in VASP, 4 runs (102 atoms): 943 to 2,125 s each on 16 vCPUs (AMD EPYC)."]}